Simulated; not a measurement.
{"formula": "La2Pt3AuGe4", "space_group": "P-4m2", "property": "optical response and colour of a metal", "method": {"name": "r²SCAN", "program": "dft", "known_error": "In our tests on 21 metals, its reflectance near 633 nm missed the measured one by 4 percentage points in the median, but by 19 to 28 in copper, TiN and AuAl₂, and in an earlier test by 38 in VN."}, "notes": ["The spectrum is that of independent particles, without local fields or spin–orbit coupling. The free electrons' damping isn't calculated, but taken as 0.1 eV. The transitions between bands are smeared by 0.1 eV, and their lifetimes, which would smooth peaks and dips, are left out.", "A reflectance is a flat surface's at normal incidence, and the colour is that of its mirror reflection in daylight. They and ε are means over polarisations. The film is free-standing and has that mean ε, and the sunlight is AM1.5G. The sphere is far smaller than the wavelength, and a value for a range is a mean over photon energy.", "r²SCAN misplaces the f levels of La, so the transitions from or to them are unreliable.", "The lowest plasmon is taken as the first energy at which ε₁ rises through zero with an ε₂ under 2, or under 5 if that zero is sharp. The strongest peak of energy loss can lie far higher. Over 8 eV ε₁ often grazes zero, so the plasmon can be many eV wide, and another zero could have counted. Its energy hasn't been tested against measurement."], "structure": {"cell": {"a": 4.44, "c": 10.039}, "sites": [["La", "2g", 0, 0.5, 0.2543], ["Pt", "1a", 0, 0, 0], ["Pt", "2g", 0, 0.5, 0.6172], ["Au", "1b", 0.5, 0.5, 0], ["Ge", "1c", 0.5, 0.5, 0.5], ["Ge", "1d", 0, 0, 0.5], ["Ge", "2g", 0, 0.5, 0.8648]], "relaxed_in": "r²SCAN", "starting_structure": "a calculated one from the Alexandria database"}, "values": {"unscreened_plasma_energy_of_free_electrons_eV": 4.75, "least_unscreened_plasma_energy_over_polarisations_eV": 3.55, "polarisation_of_plasmon_and_onset": "across c", "lowest_plasmon_eV": 13.11, "interband_onset_eV": null, "reflectance_percent": {"450 nm": 46, "550 nm": 45, "633 nm": 49, "650 nm": 49}, "permittivity_at_633_nm": {"ε1": 0.36, "ε2": 14}, "interband_ε2": {"0.5 eV": 52, "0.75 eV": 34, "1 eV": 22, "1.25 eV": 20, "1.5 eV": 17, "2 eV": 14, "3 eV": 9.0, "5 eV": 8.5}, "colour_CIELAB": {"L*": 74, "a*": 4, "b*": 2, "C*": 4}, "sunlight_absorbed_by_an_opaque_piece_percent": 44, "daylight_through_a_10_nm_film_percent": 33, "width_of_hyperbolic_range_eV": 0.0, "absorption_of_a_small_sphere_in_water_um2_per_um3": {"400 to 700 nm": 20, "700 to 1350 nm": 7.4}, "mean_interband_ε2_from_800_to_2500_nm": 27}, "ground_state": {"method": "r²SCAN", "program": "dft", "energy_above_hull_meV_per_atom": 17, "magnetic_order": "none"}, "notes_on_the_results": {"notes": ["The free electrons' plasma energy is 4.75 eV (5.3 across c and 3.6 along c). The plasmon is given for light polarised across c, where the crystal conducts best. That polarisation's ε₁ first rises through zero at 1.82 eV, but with an ε₂ of 14 that is too damped to count as a plasmon. The lowest zero that is sharp, or has little loss, is the plasmon at 13.11 eV.", "For light polarised across c, the ε₂ of the transitions between bands is already over 1 at 0.3 eV, the lowest energy that is looked at, so no onset is given. A clear window, in which it stays under 1 just above the plasmon, is looked for only where the plasmon lies under 5 eV.", "At 633 nm, by axis, ε is 2.2 + 15i across c and −3.3 + 12i along c. Depending on the polarisation, it reflects 47% across c and 52% along c, a contrast of 5 points.", "The absorption of a small sphere of it in water has no strong, clear peak between 0.5 and 5 eV, but rises to 52 μm² per μm³ by 5 eV. The sphere's plasmon needs ε₁ near −3.5 and a small ε₂.", "From 5.49 eV to 6.19 eV, ε₁ is negative for one polarisation and positive for another, and that is the widest of several such stretches. But to count as hyperbolic it has to be larger in size than ε₂ in both, and no such range is 0.05 eV wide. Within that stretch it comes nearest at 6.12 eV, where ε is 0.57 + 8.9i across c and −0.42 + 7.3i along c."]}, "run_times": {"this_property": ["r²SCAN single point with independent-particle optics (10 atoms, 294 k-points, 147-point k-mesh for the optics, 175 bands, k·p interpolation between the k-points): 1.8 min on 4 vCPUs (AMD EPYC)."]}}